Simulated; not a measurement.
{"formula": "PdCu2AgAu", "space_group": "C2/m", "property": "plasma frequency and Fermi velocity", "method": {"name": "r²SCAN", "program": "The DFT code and BoltzTraP2 26.3.1", "known_error": "In our tests on 28 metals, its plasma frequencies missed the measured ones by 13% in the median and were mostly too high, most of all in the magnets Fe and FeSn, at 1.7 and 2.6 times the measured."}, "notes": ["BoltzTraP2 interpolated the bands from 3042 irreducible k-points. The sums over the Fermi surface are at 300 K, without spin–orbit coupling. The plasma frequency is Drude's, unscreened. All electrons are taken to have one mean free path λ, which isn't calculated. Correlations that make electrons heavier are left out."], "structure": {"cell": {"a": 8.845, "b": 3.953, "c": 8.361, "beta": 93.72}, "sites": [["Pd", "4i", 0.0626, 0, 0.3575], ["Cu", "4i", 0.1499, 0, 0.0516], ["Cu", "4i", 0.3564, 0, 0.4524], ["Ag", "4i", 0.4478, 0, 0.1482], ["Au", "4i", 0.2453, 0, 0.7474]], "relaxed_in": "r²SCAN", "starting_structure": "a calculated one from the Alexandria database"}, "values": {"plasma_frequency_eV": 6.64, "rms_fermi_velocity_1e5_m_per_s": 9.3, "resistivity_times_mean_free_path_1e-16_ohm_m2": 10.7, "lowest_plasma_frequency_eV": 6.12, "highest_plasma_frequency_eV": 7.06, "resistivity_times_mean_free_path_along_best_axis_1e-16_ohm_m2": 9.63, "resistivity_times_mean_free_path_along_worst_axis_1e-16_ohm_m2": 12.1}, "ground_state": {"method": "r²SCAN", "program": "dft", "energy_above_hull_meV_per_atom": 74, "magnetic_order": "none"}, "notes_on_the_results": {"notes": ["The plasma frequency is 7.06 eV at 7° from the normal to the bc plane, 6.70 along b and 6.12 at 7° from c, with a root mean square of 6.64. On their own k-mesh, these sums have 0.28 states per eV and atom at the Fermi level.", "The resistivity times λ is 9.63 × 10⁻¹⁶ Ω m² at 3° from the normal to the bc plane, 10.6 along b and 12.1 at 3° from c, with a harmonic mean of 10.7."]}, "run_times": {"this_property": ["r²SCAN single point with band energies, 11 runs (10 atoms, 320 k-points): from 12 s (bands at 163 k-points) to 51 s (bands at 761 k-points) on 16 vCPUs, summing to 5.0 min.", "BoltzTraP2, band interpolation and Boltzmann transport, 4 runs (10 atoms, 5 bands): from 12 s (414 irreducible k-points) to 61 s (3,042 irreducible k-points) on 4 vCPUs (AMD EPYC), summing to 1.7 min.", "Together these used 87 vCPU-minutes."]}}